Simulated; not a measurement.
{"formula": "K2CrO3", "space_group": "C2/c", "property": "refractive index and optical absorption", "method": {"name": "r²SCAN+U by independent particles, moved to HSE06's gap, without excitons, local fields, phonons or spin–orbit coupling", "program": "dft", "known_error": "We have no test on magnets, and in our tests on 54 other crystals with direct gaps over 1.2 eV, it missed the refractive index measured below the gap by 3% on average."}, "notes": ["In a magnet one shift for all transitions is crude, and those within an ion's own shell, which colour many such crystals, are missing.", "The onsets share the error of HSE06's gap. In our tests on 44 magnetic insulators of 3d metals, HSE06 missed the measured gap, mostly an edge of absorption, by 0.7 eV on average, and was usually too wide.", "Coordinates of k are in the reciprocal axes of the conventional cell.", "The remaining notes are on the crystal's structure and ground state.", "In our tests on oxides, the gap in r²SCAN with a U missed measured ones by 0.5 eV on average, and was about as often too wide as too narrow.", "r²SCAN+U can choose the wrong magnetic order, or give one to a crystal that really has none."], "caution": "The crystal's structure or ground state is in some doubt; see the notes after the results.", "values": {"refractive_index_at_long_wavelengths": 1.82, "electronic_permittivity": 3.3, "refractive_index_at_589_nm": 1.86, "refractive_index_at_589_nm_by_polarisation": {"at 20° from a": 1.75, "along b": 1.9, "at 27° from c": 1.91}, "birefringence_at_long_wavelengths": 0.141, "birefringence_at_589_nm": 0.159, "abbe_number": 28, "onset_of_direct_absorption_at_1_per_μm_eV": 3.56, "onset_above_band_gap_eV": 0.06, "onset_of_direct_absorption_at_10_per_μm_eV": 4.62, "direct_absorption_at_589_nm_per_μm": 0, "efficiency_of_an_ideal_solar_cell_0.5_μm_thick_by_direct_absorption_percent": 0.7}, "structure": {"cell": {"a": 9.869, "b": 6.963, "c": 5.39, "beta": 96.69}, "sites": [["K", "8f", 0.1611, 0.1422, 0.2181], ["Cr", "4e", 0, 0.5766, 0.25], ["O", "4e", 0, 0.8265, 0.25], ["O", "8f", 0.1212, 0.4607, 0.4775]], "relaxed_in": "r²SCAN+U (U = 1 eV on Cr)", "starting_structure": "a calculated one from the Alexandria database"}, "ground_state": {"method": "r²SCAN+U", "program": "dft", "energy_above_hull_meV_per_atom": 14, "magnetic_order": "ferromagnetic", "kind_of_order_is_decided_in_this_method": false}, "notes_on_the_results": {"notes": ["Every transition is moved up by 1.67 eV, which makes the least direct gap 3.53 eV, as in HSE06. The band gap in HSE06 is 3.50 eV, and without phonons nothing is absorbed between the two.", "The transition across r²SCAN+U's least direct gap, at a point near k = (0.64, 0, −0.03), is forbidden or nearly so: its Kane energy 2|p|²/m is under 0.01 eV. No transition at that point up to 3.0 eV higher has a mean Kane energy of 1 eV.", "Some polarisation reaches 1 per μm at 3.53 eV, and at 4.09 eV all of them do, a spread of 0.55 eV. The first polarisation lies along b and the last along a, 90° apart. In between, the strongest absorption falls back to 0.92 per μm, at 3.75 eV.", "Up to 11 eV, the mean ε₂, smoothed by 0.1 eV, has 6 peaks, of which the lowest in energy and the most prominent are 0.52 at 4.2 eV, 5.1 at 7.5 eV, 4.8 at 8.1 eV and 3.7 at 10.0 eV.", "The remaining notes are on the crystal's structure and ground state.", "The magnetic order is undecided, since the lowest states are too close to rank with confidence."]}, "run_times": {"this_property": ["HSE06 single point with band energies (12 atoms, 36 k-points, bands at 7 k-points, spin-polarised): 46 s on 16 vCPUs (Intel Xeon Platinum 8488C).", "r²SCAN+U single point with independent-particle optics (12 atoms, 216 k-points, 101 bands, k·p interpolation between the k-points, spin-polarised): 84 s on 4 vCPUs (AMD EPYC 9R45).", "r²SCAN+U single point with independent-particle optics (12 atoms, 216 k-points, 1 k-point for the optics, 29 empty bands, spin-polarised): 2.8 min on 4 vCPUs (Intel Xeon Platinum 8124M).", "Together these used 29 vCPU-minutes."]}}